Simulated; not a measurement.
{"material": "Zr₂Co on c-BN(001)", "family": "contacts to nitride semiconductors", "design": {"semiconductor": "c-BN", "face": "(001)", "contact": "Zr2Co"}, "name": "Zr₂Co on c-BN(001)", "semiconductor": "c-BN", "semiconductor_face": "(001)", "contact": "Zr2Co", "contact_structure": "relaxed from COD 1524514", "contact_space_group": "I4/mcm", "spin": "parallel moments", "terminating_element": null, "segregated_element": null, "method": "Periodic cells of alternating semiconductor and contact, each with two interfaces and its own orientation of the contact, which takes the strain. The learned potential PET-MAD chose each cell's endings and arrangement. Our DFT code then relaxed all but the semiconductor's middle in r²SCAN (PAW, 480 eV). A barrier joins r²SCAN's Fermi level to the bulk's HSE06 band edges through the electrostatic potential in that middle, with spin–orbit coupling in the valence edge. It and the interface energy are means of the cell's two interfaces. The interface energy is against the bulk semiconductor and the strained contact, whose strain energy is the learned potential's, at the chemical potentials given, which are in the middle of any range that is left free, and against the pure element for any added atoms. That with no reservoir has each cell at the potentials that favour it least, of those that the two crystals allow. A relaxation has settled once its forces are under 0.12 eV/Å and the next step promises under 0.03 eV, or once they are under 0.35 eV/Å and two steps have gained under 0.03 eV.", "check_against_measurements": {"summary": "This method failed its comparison with measurements on such contacts. Against published electron barriers of 13 contacts on GaN and AlN, it was 1.16 eV off (root mean square), though studies of n-type and p-type layers differ by more than that among themselves. Within one study, the difference between two contacts was 1.00 eV off, which is worse than the 0.42 eV of predicting none. AlGaN₂, BN, most compounds and interface energies are unchecked. That comparison came before the search was made to favour stoichiometric faces, and a rerun of most of its cases was still worse than predicting none. The calculated gaps of GaN and AlN are 3.15 and 5.61 eV, against a measured 3.43 (Liu et al., MRS Proceedings) and 6.02 (Physical Review B 82, 075208, 2010). So these values are this method's, and aren't known to be a real contact's.", "properties": {}}, "notes": ["every interface is clean and at 0 K; the search lets the outer 3 to 4 Å of each crystal mix, which for a reactive metal can take up most or all of the contact, as that may be only 11 Å thick", "the search is short and can miss the lowest arrangement, and the barriers have no image lowering or band bending", "the k-mesh is shifted to leave out the zone's centre, so states at a band's very edge aren't sampled; a negative barrier means that the Fermi level lies in the band, and its size is rough", "VASP supplied the band edges' small steps from the k-mesh to the true extrema, and the spin–orbit shift", "in choosing the cells, any more or less N than a stoichiometric face has was priced at whichever end of the semiconductor's range of chemical potentials favours it least", "the learned potential has no spin; in r²SCAN the moments were set parallel and no other order was tried, though the real crystal may be antiferromagnetic or nonmagnetic"], "caution": "Some of these results are doubtful; see the notes after them.", "electron_barrier_eV": 3.51, "hole_barrier_eV": 2.28, "hse06_band_gap_eV": 5.78, "interface_energy_J_per_m2": 2.9, "interface_energy_with_no_reservoir_J_per_m2": 2.92, "values_are": "means over the cells", "cells_without_a_result": 0, "barrier_standard_error_eV": 0.49, "barrier_standard_error_is": "from the difference between a cell's two interfaces", "chemical_potentials_against_the_elements_eV": {"B": -1.32, "N": -1.32, "Zr": -0.13, "Co": -0.27}, "cells": [{"contact_face": "(101)", "contact_strains_percent": [1.8, -3.3], "area_angstrom2": 52.2, "formula": "B73Co12N73Zr25", "electron_barrier_eV": 3.51, "hole_barrier_eV": 2.28, "interface_energy_J_per_m2": 2.9, "rough_electron_barriers_at_the_semiconductors_upper_and_lower_faces_from_the_field_in_its_middle_eV": [3.02, 3.99], "k_mesh": [6, 4, 1], "largest_force_eV_per_angstrom": 1.302, "relaxation_settled": false, "thickest_mixed_layer_angstrom": 3.8, "contact_atoms": 37, "contact_atoms_over_3.6_angstrom_from_the_semiconductors": 16, "structure_from_the_learned_potential": {"lattice_angstrom": [[-5.11, 0.0, 0.0], [-2.555, -10.22, 0.0], [-2.045, 1.304, 29.949]], "species": ["Zr", "Zr", "Co", "Co", "Zr", "Zr", "B", "B", "Co", "Zr", "Zr", "Co", "Zr", "Zr", "N", "N", "N", "N", "Zr", "B", "B", "B", "B", "B", "B", "N", "N", "N", "N", "N", "N", "N", "N", "B", "B", "B", "B", "B", "B", "B", "B", "N", "N", "N", "N", "N", "N", "N", "N", "B", "B", "B", "B", "B", "B", "B", "B", "N", "N", "N", "N", "N", "N", "N", "N", "B", "B", "B", "B", "B", "B", "B", "B", "N", "N", "N", "N", "N", "N", "N", "N", "B", "B", "B", "B", "B", "B", "B", "B", "N", "N", "N", "N", "N", "N", "N", "N", "B", "B", "B", "B", "B", "B", "B", "B", "N", "N", "N", "N", "N", "N", "N", "N", "B", "B", "B", "B", "B", "B", "B", "B", "N", "N", "N", "N", "N", "N", "N", "N", "B", "B", "B", "B", "B", "B", "B", "B", "N", "N", "N", "N", "N", "N", "N", "N", "B", "B", "B", "B", "B", "B", "B", "B", "N", "N", "N", "N", "B", "N", "Co", "Zr", "Zr", "Zr", "Zr", "Co", "Zr", "Zr", "Co", "Co", "Zr", "Zr", "Zr", "Zr", "Co", "Co", "Zr", "Zr", "Zr", "Zr", "Co", "Co", "Zr", "Zr"], "cartesian_positions_angstrom": [[-1.199, -0.914, -12.254], [-2.452, -5.731, -12.113], [-3.853, -0.116, -11.913], [-5.076, -5.23, -11.81], [-3.778, -2.926, -11.828], [-5.15, -8.051, -11.583], [-1.25, -3.404, -11.361], [-6.192, -4.588, -10.103], [-6.279, -6.542, -9.88], [-2.707, -0.632, -9.713], [-2.599, -8.885, -9.496], [-2.548, -3.24, -9.629], [-3.921, -5.716, -9.419], [-5.328, -2.19, -9.276], [-1.255, -0.136, -8.194], [-6.42, -7.476, -8.187], [-3.803, -7.509, -8.186], [-3.906, -0.09, -8.159], [-1.287, -5.054, -7.541], [-5.096, -7.629, -7.347], [-2.552, -0.019, -7.283], [-2.574, -7.576, -7.273], [-2.242, -2.598, -7.212], [-0.024, -0.046, -7.256], [-5.407, -2.583, -6.948], [-5.115, -8.956, -6.403], [-2.54, -1.291, -6.369], [-2.565, -8.951, -6.368], [-5.12, -6.436, -6.33], [-2.516, -3.764, -6.282], [-2.542, -6.422, -6.291], [-5.099, -1.283, -6.281], [-5.123, -3.782, -6.216], [-3.838, -6.364, -5.472], [-3.842, -8.93, -5.456], [-6.386, -8.952, -5.463], [-3.815, -3.843, -5.43], [-3.812, -1.3, -5.414], [-6.377, -6.427, -5.404], [-1.293, -1.266, -5.377], [-1.288, -3.819, -5.314], [-3.826, -0.005, -4.539], [-3.836, -7.67, -4.538], [-3.843, -10.21, -4.527], [-3.831, -5.117, -4.521], [-3.822, -2.552, -4.5], [-6.382, -7.695, -4.515], [-1.276, -5.124, -4.481], [-1.283, -2.533, -4.466], [-5.115, -10.214, -3.616], [-5.096, -7.67, -3.622], [-5.104, -5.116, -3.603], [-2.554, -10.217, -3.622], [-2.563, -7.672, -3.626], [-2.558, -5.118, -3.606], [-2.561, -2.547, -3.589], [-5.098, -2.544, -3.596], [-5.11, -8.942, -2.71], [-5.11, -6.387, -2.71], [-5.11, -3.832, -2.71], [-2.555, -8.942, -2.71], [-2.555, -6.387, -2.71], [-2.555, -3.832, -2.71], [-2.555, -1.278, -2.71], [-5.11, -1.278, -2.71], [-1.278, -1.278, -1.807], [-3.832, -8.942, -1.807], [-3.832, -6.387, -1.807], [-3.832, -1.278, -1.807], [-6.387, -8.942, -1.807], [-6.387, -6.387, -1.807], [-1.278, -3.832, -1.807], [-3.832, -3.832, -1.807], [-1.278, 0.0, -0.903], [-3.832, -7.665, -0.903], [-3.832, -5.11, -0.903], [-3.832, 0.0, -0.903], [-6.387, -7.665, -0.903], [-6.387, -5.11, -0.903], [-1.278, -2.555, -0.903], [-3.832, -2.555, -0.903], [-5.11, -2.555, 0.0], [0.0, 0.0, 0.0], [-2.555, -7.665, 0.0], [-2.555, -2.555, 0.0], [-2.555, 0.0, 0.0], [-5.11, -7.665, 0.0], [-5.11, -5.11, 0.0], [-2.555, -5.11, 0.0], [-5.11, -1.278, 0.903], [-2.555, -8.942, 0.903], [-2.555, -6.387, 0.903], [-2.555, -1.278, 0.903], [-5.11, -8.942, 0.903], [-5.11, -6.387, 0.903], [-5.11, -3.832, 0.903], [-2.555, -3.832, 0.903], [-3.832, -3.832, 1.807], [-3.832, -1.278, 1.807], [-6.387, -8.942, 1.807], [-1.278, -3.832, 1.807], [-1.278, -1.278, 1.807], [-3.832, -8.942, 1.807], [-3.832, -6.387, 1.807], [-6.387, -6.387, 1.807], [-3.832, -2.555, 2.71], [-3.832, 0.0, 2.71], [-6.387, -7.665, 2.71], [-1.278, -2.555, 2.71], [-1.278, 0.0, 2.71], [-3.832, -7.665, 2.71], [-3.832, -5.11, 2.71], [-6.387, -5.11, 2.71], [-2.553, -5.117, 3.598], [-2.556, -2.549, 3.589], [-2.552, 0.004, 3.607], [-5.107, -5.106, 3.607], [-5.107, -2.555, 3.594], [-0.006, 0.008, 3.607], [-2.549, -7.672, 3.628], [-5.114, -7.665, 3.614], [-2.546, -3.838, 4.48], [-5.109, -3.829, 4.49], [-5.115, -1.265, 4.494], [-2.552, -1.277, 4.497], [-5.118, -6.39, 4.529], [-5.118, -8.937, 4.535], [-2.553, -6.396, 4.535], [-2.559, -8.948, 4.567], [-3.824, -3.817, 5.345], [-3.84, -1.257, 5.366], [-1.271, -3.818, 5.371], [-1.277, -1.289, 5.382], [-3.84, -6.396, 5.403], [-6.382, -6.387, 5.44], [-3.868, -8.961, 5.446], [-6.365, -8.959, 5.461], [-3.833, -2.522, 6.219], [-3.817, -5.112, 6.256], [-1.271, -2.582, 6.282], [-1.319, -0.042, 6.321], [-6.371, -5.061, 6.328], [-3.822, -0.024, 6.354], [-3.865, -7.658, 6.387], [-6.37, -7.678, 6.404], [-5.049, -4.897, 7.081], [-2.597, -2.465, 7.126], [-5.067, -2.512, 7.186], [-0.058, -0.011, 7.206], [-2.575, -5.085, 7.242], [-2.537, -0.391, 7.27], [-5.117, -7.652, 7.289], [-2.56, -7.653, 7.301], [-5.143, -1.291, 8.044], [-2.866, -3.737, 8.079], [-2.479, -6.315, 8.109], [-2.668, -8.955, 8.153], [-4.479, -3.869, 8.35], [-5.071, -7.609, 8.744], [-4.388, -9.534, 9.341], [-5.757, -5.615, 9.355], [-1.599, -2.017, 9.353], [-4.124, -0.045, 9.428], [-3.138, -7.387, 9.812], [-3.178, -4.547, 9.845], [-4.289, -3.044, 11.291], [-5.598, -8.125, 11.447], [-2.948, -0.75, 11.585], [-4.433, -5.786, 11.744], [-0.493, 0.023, 12.017], [-1.853, -5.178, 12.091], [-3.143, -7.534, 13.523], [-1.823, -2.318, 13.409], [-4.382, -1.819, 13.694], [-5.719, -6.855, 13.872], [-5.716, -9.584, 14.146], [-4.488, -4.495, 14.124], [-0.593, -0.095, 15.511], [-1.904, -5.266, 15.692], [-5.764, -2.932, 15.819], [-7.038, -7.905, 15.995], [-3.232, -2.186, 16.11], [-4.516, -7.356, 16.302]]}, "structure_relaxed_in_r2scan": {"lattice_angstrom": [[-5.11, 0.0, 0.0], [-2.555, -10.22, 0.0], [-2.178, 1.334, 29.886]], "species": ["Zr", "Zr", "Co", "Co", "Zr", "Zr", "B", "B", "Co", "Zr", "Zr", "Co", "Zr", "Zr", "N", "N", "N", "N", "Zr", "B", "B", "B", "B", "B", "B", "N", "N", "N", "N", "N", "N", "N", "N", "B", "B", "B", "B", "B", "B", "B", "B", "N", "N", "N", "N", "N", "N", "N", "N", "B", "B", "B", "B", "B", "B", "B", "B", "N", "N", "N", "N", "N", "N", "N", "N", "B", "B", "B", "B", "B", "B", "B", "B", "N", "N", "N", "N", "N", "N", "N", "N", "B", "B", "B", "B", "B", "B", "B", "B", "N", "N", "N", "N", "N", "N", "N", "N", "B", "B", "B", "B", "B", "B", "B", "B", "N", "N", "N", "N", "N", "N", "N", "N", "B", "B", "B", "B", "B", "B", "B", "B", "N", "N", "N", "N", "N", "N", "N", "N", "B", "B", "B", "B", "B", "B", "B", "B", "N", "N", "N", "N", "N", "N", "N", "N", "B", "B", "B", "B", "B", "B", "B", "B", "N", "N", "N", "N", "B", "N", "Co", "Zr", "Zr", "Zr", "Zr", "Co", "Zr", "Zr", "Co", "Co", "Zr", "Zr", "Zr", "Zr", "Co", "Co", "Zr", "Zr", "Zr", "Zr", "Co", "Co", "Zr", "Zr"], "cartesian_positions_angstrom": [[-1.066, -0.981, -12.203], [-2.381, -5.855, -12.133], [-3.788, -0.116, -11.88], [-4.981, -5.298, -11.821], [-3.613, -3.056, -11.73], [-5.074, -8.1, -11.583], [-1.086, -3.392, -11.325], [-6.095, -4.582, -10.082], [-6.2, -6.548, -9.872], [-2.614, -0.647, -9.69], [-2.566, -8.89, -9.437], [-2.369, -3.24, -9.486], [-3.904, -5.777, -9.437], [-5.12, -2.242, -9.234], [-1.244, -0.126, -8.174], [-6.408, -7.488, -8.203], [-3.804, -7.537, -8.188], [-3.912, -0.107, -8.176], [-1.318, -5.049, -7.51], [-5.1, -7.636, -7.341], [-2.571, -0.02, -7.264], [-2.571, -7.585, -7.261], [-2.961, -2.593, -7.216], [-0.025, -0.05, -7.23], [-4.74, -2.566, -6.92], [-5.113, -8.952, -6.4], [-2.593, -1.279, -6.357], [-2.55, -8.953, -6.368], [-5.117, -6.436, -6.342], [-2.576, -3.767, -6.309], [-2.55, -6.426, -6.294], [-5.131, -1.278, -6.269], [-5.164, -3.777, -6.257], [-3.844, -6.368, -5.474], [-3.832, -8.94, -5.471], [-6.387, -8.944, -5.469], [-3.836, -3.867, -5.424], [-3.821, -1.24, -5.374], [-6.384, -6.429, -5.411], [-1.313, -1.288, -5.431], [-1.309, -3.778, -5.376], [-3.824, 0.026, -4.497], [-3.832, -7.679, -4.535], [-3.843, -10.224, -4.539], [-3.844, -5.112, -4.522], [-3.836, -2.54, -4.504], [-6.384, -7.689, -4.508], [-1.288, -5.103, -4.506], [-1.298, -2.532, -4.484], [-5.098, -10.209, -3.612], [-5.098, -7.673, -3.626], [-5.115, -5.111, -3.619], [-2.563, -10.21, -3.621], [-2.563, -7.673, -3.625], [-2.565, -5.118, -3.62], [-2.566, -2.549, -3.599], [-5.115, -2.55, -3.605], [-5.11, -8.942, -2.71], [-5.11, -6.387, -2.71], [-5.11, -3.832, -2.71], [-2.555, -8.942, -2.71], [-2.555, -6.387, -2.71], [-2.555, -3.832, -2.71], [-2.555, -1.278, -2.71], [-5.11, -1.278, -2.71], [-1.278, -1.278, -1.807], [-3.832, -8.942, -1.807], [-3.832, -6.387, -1.807], [-3.832, -1.278, -1.807], [-6.387, -8.942, -1.807], [-6.387, -6.387, -1.807], [-1.278, -3.832, -1.807], [-3.832, -3.832, -1.807], [-1.278, 0.0, -0.903], [-3.832, -7.665, -0.903], [-3.832, -5.11, -0.903], [-3.832, 0.0, -0.903], [-6.387, -7.665, -0.903], [-6.387, -5.11, -0.903], [-1.278, -2.555, -0.903], [-3.832, -2.555, -0.903], [-5.11, -2.555, 0.0], [0.0, 0.0, 0.0], [-2.555, -7.665, 0.0], [-2.555, -2.555, 0.0], [-2.555, 0.0, 0.0], [-5.11, -7.665, 0.0], [-5.11, -5.11, 0.0], [-2.555, -5.11, 0.0], [-5.11, -1.278, 0.903], [-2.555, -8.942, 0.903], [-2.555, -6.387, 0.903], [-2.555, -1.278, 0.903], [-5.11, -8.942, 0.903], [-5.11, -6.387, 0.903], [-5.11, -3.832, 0.903], [-2.555, -3.832, 0.903], [-3.832, -3.832, 1.807], [-3.832, -1.278, 1.807], [-6.387, -8.942, 1.807], [-1.278, -3.832, 1.807], [-1.278, -1.278, 1.807], [-3.832, -8.942, 1.807], [-3.832, -6.387, 1.807], [-6.387, -6.387, 1.807], [-3.832, -2.555, 2.71], [-3.832, 0.0, 2.71], [-6.387, -7.665, 2.71], [-1.278, -2.555, 2.71], [-1.278, 0.0, 2.71], [-3.832, -7.665, 2.71], [-3.832, -5.11, 2.71], [-6.387, -5.11, 2.71], [-2.548, -5.117, 3.609], [-2.552, -2.543, 3.595], [-2.553, 0.0, 3.608], [-5.111, -5.109, 3.601], [-5.11, -2.55, 3.593], [-0.005, 0.003, 3.619], [-2.55, -7.682, 3.63], [-5.114, -7.66, 3.617], [-2.536, -3.83, 4.48], [-5.1, -3.831, 4.479], [-5.116, -1.274, 4.493], [-2.556, -1.268, 4.489], [-5.111, -6.385, 4.531], [-5.119, -8.939, 4.525], [-2.549, -6.406, 4.535], [-2.561, -8.949, 4.564], [-3.81, -3.813, 5.348], [-3.841, -1.27, 5.382], [-1.263, -3.811, 5.377], [-1.28, -1.282, 5.394], [-3.836, -6.392, 5.43], [-6.376, -6.386, 5.454], [-3.872, -8.954, 5.464], [-6.366, -8.969, 5.479], [-3.822, -2.536, 6.222], [-3.803, -5.088, 6.264], [-1.264, -2.58, 6.275], [-1.316, -0.044, 6.331], [-6.35, -5.053, 6.331], [-3.84, -0.044, 6.361], [-3.867, -7.652, 6.398], [-6.362, -7.679, 6.405], [-5.036, -4.86, 7.094], [-2.583, -2.468, 7.111], [-5.061, -2.531, 7.156], [-0.069, -0.026, 7.21], [-2.556, -5.079, 7.251], [-2.533, -0.366, 7.306], [-5.114, -7.662, 7.314], [-2.556, -7.642, 7.298], [-5.135, -1.347, 8.069], [-2.838, -3.729, 8.086], [-2.459, -6.313, 8.114], [-2.673, -8.947, 8.147], [-4.41, -3.876, 8.376], [-5.07, -7.593, 8.774], [-4.393, -9.54, 9.322], [-5.724, -5.603, 9.337], [-1.639, -1.991, 9.358], [-4.136, -0.017, 9.402], [-3.108, -7.376, 9.837], [-3.15, -4.534, 9.867], [-4.298, -2.988, 11.303], [-5.607, -8.127, 11.445], [-2.962, -0.801, 11.547], [-4.411, -5.794, 11.742], [-0.524, 0.06, 11.94], [-1.848, -5.16, 12.064], [-3.158, -7.521, 13.494], [-1.81, -2.293, 13.413], [-4.389, -1.811, 13.668], [-5.764, -6.821, 13.857], [-5.733, -9.622, 14.099], [-4.527, -4.486, 14.091], [-0.613, -0.114, 15.569], [-1.937, -5.255, 15.651], [-5.781, -2.942, 15.791], [-7.085, -7.92, 15.976], [-3.262, -2.198, 16.107], [-4.567, -7.392, 16.226]]}}], "notes_on_the_results": {"notes": ["in cell 1 one or more of the contact's atoms have at least four N neighbours, as in their nitride, which the mixed layer's thickness can miss; the barrier is that of this reacted interface", "the relaxation of cell 1 stopped before it had settled, so those values aren't a fully relaxed interface's", "in its cell the two crystals have mixed, so the interface isn't abrupt: the barrier there is that of the mixed layer found, and not of the contact's own crystal and face, and the interface energy includes the heat of that reaction, as far as this thin cell and short search let it go"]}, "run_times": ["structure search with the learned potential PET-MAD (183 atoms): 1,107 s on 16 vCPUs (AMD EPYC).", "r²SCAN relaxation in our DFT code (183 atoms): 7,375 s on 16 vCPUs (AMD EPYC).", "r²SCAN single point in our DFT code (183 atoms): 13,760 s on 16 vCPUs (AMD EPYC)."]}